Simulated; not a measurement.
{"formula": "Tl2CaNb2O7", "space_group": "C2/m", "property": "refractive index and optical absorption", "method": {"name": "r²SCAN+rVV10 by independent particles, moved to HSE06's gap, without excitons, local fields, phonons or spin–orbit coupling", "program": "dft", "known_error": "In our tests on 54 crystals with direct gaps over 1.2 eV, it missed the refractive index measured below the gap by 3% on average, while Abbe numbers were about a quarter too high, and absorption near the edge was often only half the measured."}, "notes": ["If p, d or f levels of Tl form a band edge, spin–orbit coupling mixes them, which can brighten a weak or forbidden transition, though not one that parity forbids, and can shrink the spread between polarisations.", "The onsets share the error of HSE06's gap. In our tests on 25 oxides of early transition metals to which it gave 2 to 4 eV, HSE06 missed the measured gap, mostly an edge of absorption, by 0.4 eV on average, and was usually too wide.", "Coordinates of k are in the reciprocal axes of the conventional cell.", "The remaining notes are on the crystal's structure and ground state.", "The gap in r²SCAN+rVV10 is typically 20 to 30% too narrow, by our tests."], "caution": "Some of these results are doubtful; see the notes after them.", "values": {"refractive_index_at_long_wavelengths": 2.32, "electronic_permittivity": 5.37, "refractive_index_at_589_nm": 2.41, "refractive_index_at_589_nm_by_polarisation": {"at 37° from a": 2.33, "along b": 2.39, "at 26° from c": 2.5}, "birefringence_at_long_wavelengths": 0.15, "birefringence_at_589_nm": 0.173, "abbe_number": null, "onset_of_direct_absorption_at_1_per_μm_eV": 4.04, "onset_above_band_gap_eV": 1.58, "onset_of_direct_absorption_at_10_per_μm_eV": 4.16, "direct_absorption_at_589_nm_per_μm": 0, "efficiency_of_an_ideal_solar_cell_0.5_μm_thick_by_direct_absorption_percent": 0.1}, "structure": {"cell": {"a": 5.611, "b": 5.578, "c": 11.419, "beta": 100.61}, "sites": [["Tl", "4i", 0.1894, 0, 0.3949], ["Ca", "2a", 0, 0, 0], ["Nb", "4i", 0.4168, 0, 0.818], ["O", "2b", 0, 0.5, 0], ["O", "4i", 0.38, 0, 0.652], ["O", "8j", 0.1931, 0.2536, 0.8385]], "relaxed_in": "r²SCAN+rVV10", "starting_structure": "a calculated one from the Alexandria database"}, "ground_state": {"method": "r²SCAN+rVV10", "program": "dft", "energy_above_hull_meV_per_atom": 18, "magnetic_order": "none"}, "notes_on_the_results": {"notes": ["Every transition is moved up by 0.95 eV, which makes the least direct gap 3.40 eV, as in HSE06. The band gap in HSE06 is 2.46 eV, and without phonons nothing is absorbed between the two.", "The transition across r²SCAN+rVV10's least direct gap, at the zone-boundary point k = (0, 0, 0.5), is weak: its Kane energy 2|p|²/m is 0.05 eV, as a mean over polarisations. The first transition at that point whose mean Kane energy is 1 eV or more lies 1.15 eV higher.", "Direct absorption that is under 1 per μm, but can still matter in a thick piece, begins at the least direct gap of 3.40 eV.", "Some polarisation reaches 1 per μm at 4.03 eV, and at 4.17 eV all of them do, a spread of 0.14 eV. The first polarisation lies along b and the last at 25° from c, 90° apart.", "Up to 10 eV, the mean ε₂, smoothed by 0.1 eV, has peaks of 8.8 at 5.5 eV and 9.8 at 6.2 eV.", "The mean index rises by 0.0739 from 656 to 486 nm, for an Abbe number of 19.1, which doesn't count, since with phonons the crystal would absorb some of that light across its indirect gap.", "Sunlight (AM1.5G) offers 6.7 mA/cm² above the band gap of 2.46 eV, of which a film 500 nm thick on a mirror, with no reflection at its front, absorbs 0.0 by direct transitions. With only the radiative loss of a perfect absorber with that gap, a film's efficiency would be 0.1%. With so indirect a gap a real film also absorbs with a phonon's help, as silicon does, and could be far more efficient."]}, "run_times": {"this_property": ["HSE06 single point with band energies (12 atoms, 64 k-points, bands at 2 k-points): 16 s on 16 vCPUs (Intel Xeon).", "r²SCAN+rVV10 single point with independent-particle optics (12 atoms, 98 k-points, 105 bands, k·p interpolation between the k-points): 83 s on 4 vCPUs (Intel Xeon).", "r²SCAN+rVV10 single point with independent-particle optics (12 atoms, 98 k-points, 1 k-point for the optics, 33 empty bands): 33 s on 4 vCPUs (Intel Xeon).", "Together these used 12 vCPU-minutes."]}}